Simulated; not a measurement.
{"material": "amorphous SiO₂/largely crystalline HfO₂ with an oxide layer of 75% Zr and 25% Ga", "family": "dipole layers between amorphous silica and largely crystalline hafnia", "design": {"dopant": "Ga", "codopant": "Zr", "share": 75}, "added_cations_1e14_per_cm2": {"Ga": 1.81, "Zr": 5.44}, "method": "Learned potentials made this structure. NEP89 quenched the two films, and PET-MAD relaxed them, and then, with every mass set to 25 u, melted the middle of the stack at 5000 K, held it at 3200 K for 4.5 ps, cooled it to 1400 K in 9 ps and then to 100 K, and relaxed it. r²SCAN at 500 eV (PAW, Γ point, dipole correction) then relaxed it for up to 12 steps, towards 0.12 eV/Å. Atoms tagged 0 stayed where the potentials put them, and those tagged 2 moved as one body. The undoped stacks' and crystalline oxides' values were calculated beforehand in the DFT code, with the same PAW files. A threshold shift is the vacuum step of a blank, which is the same stack with a layer of HfO₂, less this stack's.", "check_against_measurements": "This method missed its check: for six elements, differences between mean shifts were 0.32 V off, where 0.25 was allowed and predicting no change gives 0.44. That supports a large change's direction, and not its size. The other quantities are unchecked. No measured shift was compared for Ga. No measured shift was compared for Zr.", "limits": "There is no silicon channel, gate metal or fixed charge, and the layer was put at the interface by hand. The potentials have no explicit long-range electrostatics. PET-MAD's energies favour large dipoles more than r²SCAN's do, so it probably exaggerates differences between layers. The slab's free faces can set its gap. The melt's height is fixed by an assumed volume for each oxide, which the added thickness mostly repeats.", "note": "This is one small glass. Its step scatters from glass to glass by 0.6 to 1.2 V, depending on the layer, so only the mean of many is a prediction. A state's shares are as the DFT code divides it among the atoms, and another division would give other shares.", "zero_of_the_shifts": "The blank only adds HfO₂ to HfO₂, which should shift nothing, yet its vacuum step lies 0.26 ± 0.05 V from that of the stack with no layer, for an unknown cause. So the zero of these shifts is unsure by about that much, and those from the blank were mostly more negative than the measured ones. This layer's mean shift is negative from the blank and positive from the stack with no layer, so the calculation doesn't show which way it moves a threshold.", "threshold_shift_of_all_cells_V": {"mean": -0.152, "standard_error": 0.068, "cells": 128, "mean_from_the_stack_with_no_layer": 0.113}, "r2SCAN": {"vacuum_step_hafnia_less_silica_eV": -1.422, "slab_gap_eV": 4.414, "highest_filled_state_shares": {"O": 0.95, "Si": 0.0, "Hf": 0.04, "Zr": 0.0, "Ga": 0.0}, "lowest_empty_state_shares": {"O": 0.39, "Si": 0.0, "Hf": 0.18, "Zr": 0.43, "Ga": 0.0}, "threshold_shift_V": -0.268, "largest_force_left_eV_per_angstrom": 0.119, "dopants": {"Ga": {"effective_coordination_number": 3.96, "oxygen_bond_angstrom": 1.852, "share_of_its_oxygens_on_Si": 0.56, "share_of_its_oxygens_on_Hf": 0.33}, "Zr": {"effective_coordination_number": 5.24, "oxygen_bond_angstrom": 2.083, "share_of_its_oxygens_on_Si": 0.19, "share_of_its_oxygens_on_Hf": 0.7}}, "Si_O_Si_bridges": 44, "oxygens_on_one_Si": 8, "O_O_bonds": 0}, "structure_from_the_learned_potentials": {"cell_angstrom": [10.5, 10.5, 29.0], "elements": "O O O O O O O O O Si O O Si Si O Si Si Si O O O O O O O Si O O O O O Si O O O O O O O O O O Si Si Si O Si O O O Si O O O Si Si O O Si Si Si O Si O Si Si O O Si O Si Si O Hf O O O O O O O Hf Hf O O O Hf Hf O Hf O O O Hf Hf O Hf O O O Hf O O O O O O Hf O O O O Hf O O Hf O Hf Hf O O O O Hf O Hf O O O O O Hf O Hf Hf O Hf Hf O Hf O Hf O O O O O O Zr O O O O Zr O Zr O O Zr O O Ga O Zr Zr O Ga", "tags": "10010001001010111010110111011000110111100011001000000010111011111011000022212112122111212112221111111212121121222111112212211211122222122122212211111111111111111111111", "positions_angstrom": [[3.996, 0.732, 9.625], [7.977, 2.748, 6.85], [0.426, 9.484, 7.432], [4.064, 8.776, 10.512], [2.584, 2.646, 5.722], [4.185, 0.449, 6.184], [9.515, 9.741, 5.246], [10.347, 5.63, 11.902], [2.039, 4.202, 7.749], [7.746, 1.691, 8.046], [0.884, 1.265, 13.355], [6.371, 1.012, 7.589], [2.384, 0.775, 9.409], [0.568, 9.525, 5.806], [5.821, 3.85, 13.426], [5.408, 5.323, 9.663], [1.338, 6.155, 11.411], [9.56, 9.828, 8.22], [6.276, 10.332, 10.233], [1.297, 8.131, 5.309], [8.623, 6.041, 10.12], [1.863, 9.75, 9.648], [8.597, 4.931, 5.609], [9.911, 9.122, 12.534], [7.506, 2.116, 9.576], [2.182, 5.19, 14.131], [0.085, 3.268, 6.221], [8.0, 3.953, 11.684], [5.993, 6.709, 10.313], [8.351, 9.051, 7.465], [9.152, 0.88, 8.05], [5.559, 10.349, 6.842], [3.736, 4.696, 14.47], [1.75, 6.371, 15.148], [2.138, 6.81, 7.484], [1.656, 1.617, 10.607], [9.585, 9.326, 9.771], [6.292, 1.957, 11.828], [3.271, 2.283, 12.465], [9.245, 4.48, 8.192], [2.243, 1.184, 7.875], [7.773, 6.522, 7.56], [8.769, 5.403, 11.607], [2.501, 9.041, 10.965], [9.147, 3.828, 6.684], [1.614, 5.299, 5.426], [6.404, 3.562, 11.924], [8.038, 7.598, 5.223], [1.598, 0.23, 5.473], [6.657, 4.666, 8.819], [1.607, 3.85, 6.23], [4.051, 5.562, 8.742], [10.165, 6.702, 6.589], [6.602, 9.758, 5.702], [7.124, 1.085, 10.773], [1.216, 6.734, 6.149], [2.44, 10.143, 12.183], [7.722, 6.248, 12.531], [4.882, 9.864, 9.593], [2.69, 1.112, 6.306], [6.669, 7.265, 11.709], [2.337, 5.677, 12.574], [8.938, 9.433, 11.272], [1.674, 5.612, 9.921], [2.079, 1.27, 12.182], [8.066, 5.465, 8.74], [5.317, 4.295, 10.935], [8.459, 0.478, 11.43], [8.619, 6.443, 6.187], [5.19, 9.317, 8.074], [2.451, 5.576, 8.497], [8.099, 9.102, 5.853], [5.522, 3.939, 21.96], [4.053, 7.439, 23.347], [2.757, 2.192, 23.722], [6.874, 5.713, 20.124], [5.199, 9.189, 23.773], [1.484, 3.963, 18.206], [9.155, 3.495, 14.925], [8.052, 3.94, 21.77], [9.588, 9.271, 16.04], [6.639, 5.689, 22.25], [1.388, 2.192, 22.247], [1.625, 2.161, 19.994], [9.427, 2.222, 19.742], [6.718, 5.403, 15.77], [1.39, 9.191, 22.245], [8.285, 3.918, 19.701], [10.45, 2.189, 23.774], [5.549, 2.281, 18.405], [9.421, 5.621, 19.926], [2.758, 9.194, 23.72], [2.756, 5.695, 23.721], [4.052, 0.439, 23.35], [0.375, 2.179, 18.268], [4.376, 4.0, 18.066], [3.013, 3.917, 19.63], [6.708, 7.383, 18.183], [4.21, 2.245, 19.993], [4.122, 7.168, 17.865], [2.823, 7.762, 16.171], [2.802, 7.441, 21.762], [1.72, 9.15, 20.148], [5.197, 5.688, 23.772], [3.887, 1.165, 17.852], [8.007, 5.692, 23.726], [6.895, 2.217, 20.066], [7.908, 3.924, 16.299], [0.272, 3.942, 21.96], [6.869, 4.05, 18.234], [0.273, 7.441, 21.96], [10.451, 9.191, 23.773], [9.303, 7.44, 23.352], [9.389, 9.244, 19.526], [9.258, 0.648, 17.815], [5.505, 5.697, 18.526], [3.897, 9.456, 16.606], [0.281, 5.692, 18.472], [4.051, 3.938, 23.35], [8.053, 0.441, 21.768], [6.986, 9.156, 20.152], [8.009, 2.193, 23.727], [8.054, 7.44, 21.768], [2.755, 0.649, 16.247], [1.601, 5.809, 20.031], [6.64, 2.191, 22.252], [4.182, 9.257, 19.447], [3.904, 1.681, 15.12], [0.924, 1.818, 16.2], [2.802, 0.441, 21.764], [5.524, 0.441, 21.96], [9.305, 0.439, 23.351], [0.274, 0.441, 21.956], [1.388, 5.692, 22.246], [2.944, 7.543, 19.624], [5.199, 2.19, 23.777], [6.64, 9.19, 22.25], [8.112, 0.407, 19.648], [5.526, 7.44, 21.959], [9.302, 3.94, 23.354], [8.008, 9.193, 23.725], [8.17, 7.466, 19.623], [2.8, 3.941, 21.766], [10.45, 5.691, 23.775], [1.558, 7.525, 17.916], [9.456, 4.049, 17.795], [1.321, 3.882, 14.149], [7.627, 8.498, 11.37], [2.956, 0.412, 19.637], [6.661, 9.433, 16.123], [9.525, 7.244, 18.004], [4.124, 5.725, 19.966], [5.53, 7.329, 12.82], [7.946, 0.36, 16.194], [1.615, 7.757, 11.34], [10.462, 9.96, 14.254], [4.408, 7.142, 15.258], [9.052, 0.785, 14.558], [5.548, 9.052, 17.758], [1.672, 9.449, 15.442], [1.442, 0.283, 18.122], [0.192, 2.594, 14.646], [6.927, 2.19, 16.446], [10.484, 9.132, 17.828], [5.494, 5.928, 14.28], [6.561, 0.375, 18.283], [4.146, 2.949, 13.885]]}, "structure_after_r2SCAN": {"cell_angstrom": [10.5, 10.5, 29.0], "elements": "O O O O O O O O O Si O O Si Si O Si Si Si O O O O O O O Si O O O O O Si O O O O O O O O O O Si Si Si O Si O O O Si O O O Si Si O O Si Si Si O Si O Si Si O O Si O Si Si O Hf O O O O O O O Hf Hf O O O Hf Hf O Hf O O O Hf Hf O Hf O O O Hf O O O O O O Hf O O O O Hf O O Hf O Hf Hf O O O O Hf O Hf O O O O O Hf O Hf Hf O Hf Hf O Hf O Hf O O O O O O Zr O O O O Zr O Zr O O Zr O O Ga O Zr Zr O Ga", "tags": "10010001001010111010110111011000110111100011001000000010111011111011000022212112122111212112221111111212121121222111112212211211122222122122212211111111111111111111111", "positions_angstrom": [[4.018, 0.76, 9.602], [7.977, 2.748, 6.85], [0.426, 9.484, 7.432], [4.048, 8.803, 10.493], [2.584, 2.646, 5.722], [4.185, 0.449, 6.184], [9.515, 9.741, 5.246], [10.346, 5.721, 11.907], [2.039, 4.202, 7.749], [7.746, 1.691, 8.046], [0.956, 1.4, 13.291], [6.371, 1.012, 7.589], [2.406, 0.822, 9.406], [0.568, 9.525, 5.806], [5.911, 3.946, 13.432], [5.414, 5.345, 9.65], [1.334, 6.228, 11.386], [9.56, 9.828, 8.22], [6.264, 10.348, 10.263], [1.297, 8.131, 5.309], [8.632, 6.06, 10.106], [1.854, 9.818, 9.656], [8.597, 4.931, 5.609], [9.943, 9.192, 12.515], [7.494, 2.128, 9.57], [2.232, 5.32, 14.087], [0.085, 3.268, 6.221], [8.058, 3.98, 11.677], [6.002, 6.759, 10.237], [8.351, 9.051, 7.465], [9.152, 0.88, 8.05], [5.559, 10.349, 6.842], [3.802, 4.863, 14.398], [1.81, 6.533, 15.07], [2.138, 6.81, 7.484], [1.712, 1.707, 10.582], [9.624, 9.351, 9.767], [6.328, 2.009, 11.848], [3.37, 2.351, 12.417], [9.245, 4.48, 8.192], [2.243, 1.184, 7.875], [7.773, 6.522, 7.56], [8.78, 5.447, 11.6], [2.497, 9.099, 10.956], [9.147, 3.828, 6.684], [1.614, 5.299, 5.426], [6.462, 3.614, 11.933], [8.038, 7.598, 5.223], [1.598, 0.23, 5.473], [6.657, 4.666, 8.819], [1.607, 3.85, 6.23], [4.051, 5.562, 8.742], [10.165, 6.702, 6.589], [6.602, 9.758, 5.702], [7.118, 1.112, 10.778], [1.216, 6.734, 6.149], [2.471, 10.22, 12.161], [7.677, 6.277, 12.483], [4.885, 9.882, 9.587], [2.69, 1.112, 6.306], [6.676, 7.326, 11.624], [2.366, 5.761, 12.516], [8.972, 9.477, 11.254], [1.656, 5.651, 9.908], [2.156, 1.364, 12.144], [8.066, 5.465, 8.74], [5.368, 4.36, 10.959], [8.459, 0.508, 11.426], [8.619, 6.443, 6.187], [5.19, 9.317, 8.074], [2.451, 5.576, 8.497], [8.099, 9.102, 5.853], [5.55, 4.187, 21.822], [4.08, 7.687, 23.21], [2.784, 2.44, 23.585], [6.908, 5.948, 19.985], [5.227, 9.437, 23.635], [1.525, 4.202, 18.082], [9.198, 3.758, 14.764], [8.079, 4.188, 21.632], [9.646, 9.48, 15.948], [6.666, 5.937, 22.113], [1.416, 2.44, 22.11], [1.662, 2.397, 19.861], [9.459, 2.463, 19.619], [6.786, 5.657, 15.691], [1.417, 9.439, 22.108], [8.319, 4.156, 19.565], [10.478, 2.437, 23.636], [5.578, 2.517, 18.288], [9.463, 5.846, 19.792], [2.785, 9.442, 23.582], [2.784, 5.943, 23.584], [4.08, 0.687, 23.212], [0.413, 2.417, 18.147], [4.409, 4.23, 17.933], [3.053, 4.162, 19.496], [6.75, 7.617, 18.058], [4.254, 2.496, 19.87], [4.167, 7.398, 17.736], [2.888, 7.958, 16.052], [2.83, 7.689, 21.625], [1.739, 9.38, 20.006], [5.225, 5.936, 23.635], [3.932, 1.374, 17.749], [8.034, 5.94, 23.589], [6.924, 2.459, 19.934], [7.968, 4.16, 16.165], [0.3, 4.19, 21.823], [6.907, 4.277, 18.095], [0.301, 7.689, 21.822], [10.478, 9.439, 23.635], [9.331, 7.688, 23.215], [9.414, 9.483, 19.416], [9.308, 0.873, 17.703], [5.55, 5.929, 18.383], [3.944, 9.667, 16.49], [0.327, 5.926, 18.345], [4.079, 4.186, 23.213], [8.08, 0.689, 21.631], [7.006, 9.399, 20.004], [8.036, 2.44, 23.59], [8.082, 7.688, 21.631], [2.786, 0.845, 16.161], [1.637, 6.05, 19.898], [6.667, 2.439, 22.115], [4.213, 9.489, 19.327], [3.95, 1.882, 15.075], [0.952, 2.017, 16.11], [2.83, 0.689, 21.626], [5.552, 0.689, 21.823], [9.333, 0.687, 23.214], [0.301, 0.689, 21.819], [1.415, 5.94, 22.109], [2.988, 7.784, 19.492], [5.227, 2.438, 23.64], [6.668, 9.438, 22.112], [8.147, 0.652, 19.516], [5.554, 7.688, 21.822], [9.33, 4.188, 23.217], [8.036, 9.441, 23.588], [8.204, 7.704, 19.492], [2.827, 4.189, 21.629], [10.477, 5.939, 23.638], [1.608, 7.755, 17.793], [9.499, 4.266, 17.662], [1.41, 3.987, 14.14], [7.688, 8.511, 11.31], [2.996, 0.648, 19.516], [6.742, 9.64, 16.017], [9.571, 7.488, 17.901], [4.168, 5.962, 19.828], [5.537, 7.473, 12.72], [7.996, 0.599, 16.083], [1.59, 7.829, 11.314], [10.531, 10.111, 14.179], [4.481, 7.336, 15.149], [9.204, 1.05, 14.506], [5.598, 9.287, 17.636], [1.737, 9.643, 15.314], [1.491, 0.504, 18.012], [0.179, 2.737, 14.542], [7.013, 2.421, 16.295], [10.538, 9.364, 17.746], [5.547, 6.09, 14.191], [6.615, 0.627, 18.137], [4.199, 3.112, 13.82]]}, "run_times": ["melt and quench of 2 cells with the learned potential PET-MAD, 64 runs (167 atoms): 3,161 to 8,061 s each on 4 vCPUs (AMD EPYC).", "r²SCAN relaxation, 128 runs (167 atoms): 102 to 1,540 s each on 16 vCPUs (AMD EPYC, Intel Xeon).", "HSE06 single point, 4 runs (167 atoms): 429 to 644 s each on 16 vCPUs (AMD EPYC)."]}